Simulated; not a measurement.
{"formula": "Rb3Mn2I2Br5", "space_group": "I4/mmm", "property": "refractive index and optical absorption", "method": {"name": "r²SCAN+U+rVV10 by independent particles, moved to HSE06's gap, without excitons, local fields, phonons or spin–orbit coupling", "program": "dft", "known_error": "We have no test on magnets, and in our tests on 54 other crystals with direct gaps over 1.2 eV, it missed the refractive index measured below the gap by 3% on average."}, "notes": ["In a magnet one shift for all transitions is crude, and those within an ion's own shell, which colour many such crystals, are missing. If p, d or f levels of I form a band edge, spin–orbit coupling mixes them, which can brighten a weak or forbidden transition, though not one that parity forbids.", "Spin–orbit coupling, which is left out, narrows the band gap by an estimated 0.12 eV, and may move the onsets by as much.", "The onsets share the error of HSE06's gap. We have no test on such salts of divalent manganese, and in our tests on ten ionic halides without moments, to which it gave 4 to 6 eV, HSE06 was 1.1 to 2.6 eV narrower than the measured band gap.", "The remaining notes are on the crystal's structure and ground state.", "In our tests on five chlorides and bromides, the gap in r²SCAN with a U was up to 1.5 eV too narrow.", "With spin–orbit coupling a gap in r²SCAN+U+rVV10 is usually too narrow, so it needn't be nearer the real one than the gap without.", "r²SCAN+U+rVV10 can choose the wrong magnetic order, or give one to a crystal that really has none."], "structure": {"cell": {"a": 5.348, "c": 28.402}, "sites": [["Rb", "2a", 0, 0, 0], ["Rb", "4e", 0, 0, 0.1746], ["Mn", "4e", 0, 0, 0.4043], ["I", "4e", 0, 0, 0.3035], ["Br", "2b", 0, 0, 0.5], ["Br", "8g", 0, 0.5, 0.091]], "relaxed_in": "r²SCAN+U+rVV10 (U = 1.7 eV on Mn)", "starting_structure": "a calculated one from the Alexandria database"}, "values": {"refractive_index_at_long_wavelengths": 1.85, "electronic_permittivity": 3.44, "refractive_index_at_589_nm": 1.9, "refractive_index_at_589_nm_by_polarisation": {"across c": 1.89, "along c": 1.92}, "birefringence_at_long_wavelengths": 0.022, "birefringence_at_589_nm": 0.026, "abbe_number": 25, "onset_of_direct_absorption_at_1_per_μm_eV": 4.42, "onset_above_band_gap_eV": 0.31, "onset_of_direct_absorption_at_10_per_μm_eV": 4.79, "direct_absorption_at_589_nm_per_μm": 0, "efficiency_of_an_ideal_solar_cell_0.5_μm_thick_by_direct_absorption_percent": 0.0}, "ground_state": {"method": "r²SCAN+U+rVV10", "program": "dft", "energy_above_hull_meV_per_atom": 0, "magnetic_order": "antiferromagnetic"}, "notes_on_the_results": {"notes": ["Every transition is moved up by 0.57 eV, which makes the least direct gap 4.29 eV, as in HSE06. The band gap in HSE06 is 4.11 eV, and without phonons nothing is absorbed between the two.", "The transition across r²SCAN+U+rVV10's least direct gap is forbidden or nearly so: its Kane energy 2|p|²/m is under 0.01 eV. The first transition at that point whose mean Kane energy is 1 eV or more lies 0.10 eV higher.", "The polarisations' onsets lie close together: their spread, from where one reaches 1 per μm to where all do, is 0.07 eV.", "Up to 11 eV, the mean ε₂, smoothed by 0.1 eV, has peaks of 2.6 at 5.3 eV, 5.5 at 7.4 eV and 4.8 at 8.7 eV."]}, "run_times": {"this_property": ["HSE06 single point with band energies (24 atoms, 9 k-points, bands at 6 k-points, spin-polarised): 55 s on 32 vCPUs (Intel Xeon).", "r²SCAN+U+rVV10 single point with independent-particle optics (24 atoms, 48 k-points, 24-point k-mesh for the optics, 285 bands, k·p interpolation between the k-points, spin-polarised): 3.5 min on 16 vCPUs (Intel Xeon).", "r²SCAN+U+rVV10 single point with independent-particle optics (24 atoms, 48 k-points, 1 k-point for the optics, 85 empty bands, spin-polarised): 89 s on 16 vCPUs (Intel Xeon).", "Together these used 1.8 vCPU-hours."]}}